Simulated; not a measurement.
{"material": "amorphous SiO₂/largely crystalline HfO₂ with an oxide layer of 75% Ba and 25% La", "family": "dipole layers between amorphous silica and largely crystalline hafnia", "design": {"dopant": "Ba", "codopant": "La", "share": 25}, "added_cations_1e14_per_cm2": {"Ba": 5.44, "La": 1.81}, "method": "Learned potentials made this structure. NEP89 quenched the two films, and PET-MAD relaxed them, and then, with every mass set to 25 u, melted the middle of the stack at 5000 K, held it at 3200 K for 4.5 ps, cooled it to 1400 K in 9 ps and then to 100 K, and relaxed it. r²SCAN at 500 eV (PAW, Γ point, dipole correction) then relaxed it for up to 12 steps, towards 0.12 eV/Å. Atoms tagged 0 stayed where the potentials put them, and those tagged 2 moved as one body. The undoped stacks' and crystalline oxides' values were calculated beforehand in the DFT code, with the same PAW files. A threshold shift is the vacuum step of a blank, which is the same stack with a layer of HfO₂, less this stack's.", "check_against_measurements": "This method missed its check: for six elements, differences between mean shifts were 0.32 V off, where 0.25 was allowed and predicting no change gives 0.44. That supports a large change's direction, and not its size. The other quantities are unchecked. No measured shift was compared for Ba.", "limits": "There is no silicon channel, gate metal or fixed charge, and the layer was put at the interface by hand. The potentials have no explicit long-range electrostatics. PET-MAD's energies favour large dipoles more than r²SCAN's do, so it probably exaggerates differences between layers. The slab's free faces can set its gap. The melt's height is fixed by an assumed volume for each oxide, which the added thickness mostly repeats.", "note": "This is one small glass. Its step scatters from glass to glass by 0.6 to 1.2 V, depending on the layer, so only the mean of many is a prediction. A state's shares are as the DFT code divides it among the atoms, and another division would give other shares.", "zero_of_the_shifts": "The blank only adds HfO₂ to HfO₂, which should shift nothing, yet its vacuum step lies 0.26 ± 0.05 V from that of the stack with no layer, for an unknown cause. So the zero of these shifts is unsure by about that much, and those from the blank were mostly more negative than the measured ones.", "threshold_shift_of_all_cells_V": {"mean": -1.266, "standard_error": 0.076, "cells": 128, "mean_from_the_stack_with_no_layer": -1.001}, "r2SCAN": {"vacuum_step_hafnia_less_silica_eV": -0.938, "slab_gap_eV": 4.061, "highest_filled_state_shares": {"O": 0.94, "Si": 0.0, "Hf": 0.05, "Ba": 0.01, "La": 0.0}, "lowest_empty_state_shares": {"O": 0.4, "Si": 0.0, "Hf": 0.6, "Ba": 0.0, "La": 0.0}, "threshold_shift_V": -1.065, "largest_force_left_eV_per_angstrom": 0.12, "dopants": {"Ba": {"effective_coordination_number": 5.81, "oxygen_bond_angstrom": 2.715, "share_of_its_oxygens_on_Si": 0.52, "share_of_its_oxygens_on_Hf": 0.52}, "La": {"effective_coordination_number": 5.43, "oxygen_bond_angstrom": 2.456, "share_of_its_oxygens_on_Si": 0.73, "share_of_its_oxygens_on_Hf": 0.27}}, "Si_O_Si_bridges": 42, "oxygens_on_one_Si": 12, "O_O_bonds": 0}, "structure_from_the_learned_potentials": {"cell_angstrom": [10.5, 10.5, 30.0], "elements": "O O Si O Si Si Si O O O O Si O O O O O O O Si O Si O Si O Si Si O O Si O Si O O O O O Si O O Si O Si Si O O Si O O O O Si Si O O O Si O Si O O O O O O O O Si O Si Si O Hf O O Hf O Hf O O Hf O Hf O O O O O Hf Hf O O Hf O O O O Hf O O Hf O O O O O O O Hf Hf O O O O Hf O Hf O Hf Hf O O Hf Hf Hf O O Hf O O Hf O Hf O O O O Hf O Hf O O O O O O Ba O La Ba O Ba O La Ba O O O O Ba Ba", "tags": "01110001101101101001010101101101101111000100010111111011000110001001110122111111122221211221121121211211112212212122222112221121222221112211212111111111111111111", "positions_angstrom": [[1.367, 3.552, 9.054], [0.694, 5.442, 11.005], [6.754, 5.022, 9.625], [1.781, 1.116, 13.517], [2.68, 0.043, 7.259], [1.785, 3.06, 7.558], [7.221, 2.867, 5.943], [1.128, 0.268, 15.86], [7.02, 8.754, 11.52], [1.906, 1.447, 7.491], [6.441, 0.722, 11.136], [4.241, 6.221, 11.063], [5.672, 4.278, 8.646], [10.065, 9.896, 13.897], [4.036, 6.21, 12.634], [3.459, 10.0, 8.605], [8.87, 6.074, 14.879], [0.466, 3.497, 6.633], [2.461, 7.602, 8.585], [9.333, 4.921, 15.944], [6.526, 1.433, 5.542], [0.454, 0.608, 14.443], [8.234, 2.994, 7.295], [7.415, 9.965, 10.595], [9.153, 5.465, 6.565], [7.974, 6.228, 13.495], [7.189, 0.4, 16.624], [6.089, 9.77, 6.776], [9.039, 10.263, 10.944], [5.224, 1.174, 12.184], [8.081, 5.749, 8.884], [0.052, 9.641, 10.833], [8.335, 3.661, 15.582], [5.876, 3.805, 6.156], [0.369, 4.602, 15.826], [1.123, 0.322, 11.238], [5.753, 5.997, 10.483], [1.771, 4.311, 10.472], [10.291, 7.312, 7.878], [7.688, 7.738, 7.354], [4.943, 3.433, 7.467], [5.718, 0.799, 17.225], [8.811, 6.591, 7.686], [9.366, 3.856, 6.413], [3.839, 0.305, 6.112], [3.824, 7.846, 10.656], [5.399, 0.698, 6.508], [3.211, 5.089, 10.384], [7.335, 3.951, 10.738], [7.056, 7.456, 13.928], [1.088, 6.575, 13.412], [0.189, 6.614, 12.098], [6.995, 3.581, 12.283], [5.242, 8.067, 8.566], [8.098, 2.61, 13.032], [9.081, 6.393, 12.313], [3.756, 8.474, 9.137], [8.5, 3.417, 5.024], [6.584, 8.789, 7.943], [3.661, 1.111, 11.619], [0.329, 8.21, 11.597], [1.533, 9.385, 6.963], [3.312, 3.668, 7.256], [7.314, 9.8, 8.992], [8.393, 0.711, 17.646], [0.505, 9.265, 9.356], [5.182, 1.82, 7.698], [8.481, 2.399, 14.603], [5.568, 2.781, 12.428], [2.085, 1.441, 11.922], [1.046, 8.33, 8.142], [7.036, 4.933, 13.182], [8.507, 9.634, 23.442], [5.009, 0.57, 24.969], [7.395, 6.842, 19.498], [1.595, 0.016, 19.648], [1.437, 9.436, 21.361], [3.306, 7.355, 17.49], [8.598, 9.116, 21.235], [4.912, 9.428, 21.079], [10.325, 2.756, 20.812], [10.254, 5.502, 23.161], [1.502, 4.383, 23.446], [3.257, 0.246, 23.158], [3.255, 5.493, 23.151], [10.328, 3.979, 19.231], [10.257, 0.251, 23.15], [6.995, 3.809, 19.138], [1.506, 5.5, 19.525], [6.757, 6.969, 24.542], [1.505, 0.568, 24.97], [1.405, 6.59, 17.8], [4.799, 10.234, 19.037], [1.502, 3.01, 24.92], [2.698, 3.758, 19.085], [3.297, 2.548, 15.867], [5.002, 3.012, 24.924], [8.511, 5.184, 19.373], [3.254, 2.968, 22.964], [6.824, 9.729, 19.387], [6.645, 2.846, 20.809], [8.504, 5.822, 24.976], [3.008, 8.967, 19.34], [1.472, 4.106, 21.324], [1.634, 6.847, 21.105], [8.777, 5.493, 17.356], [10.255, 8.225, 22.963], [6.756, 8.223, 22.959], [6.654, 8.151, 20.81], [10.256, 6.972, 24.548], [5.006, 5.82, 24.965], [3.423, 6.325, 19.355], [10.257, 2.975, 22.962], [8.542, 4.139, 21.268], [3.257, 6.967, 24.539], [3.256, 8.219, 22.955], [10.258, 1.718, 24.544], [6.758, 0.25, 23.152], [6.757, 1.716, 24.548], [3.296, 2.927, 20.793], [10.443, 1.261, 19.36], [8.507, 0.568, 24.97], [1.506, 9.633, 23.441], [3.256, 1.716, 24.548], [10.45, 8.046, 20.901], [4.998, 3.983, 21.354], [8.506, 8.264, 24.916], [3.487, 7.696, 20.897], [5.005, 8.261, 24.913], [8.508, 3.01, 24.918], [5.006, 4.378, 23.445], [6.757, 5.498, 23.154], [8.506, 4.385, 23.448], [3.026, 0.736, 18.337], [5.226, 6.885, 21.227], [10.046, 6.404, 19.913], [1.508, 8.262, 24.914], [5.007, 9.632, 23.442], [8.338, 1.574, 20.764], [8.713, 0.044, 19.519], [1.508, 5.821, 24.972], [5.007, 1.727, 20.092], [6.751, 2.971, 22.967], [10.394, 9.249, 19.213], [1.818, 3.026, 11.564], [7.468, 1.287, 15.208], [2.736, 4.756, 14.461], [4.282, 5.952, 16.52], [7.564, 9.628, 13.585], [2.922, 8.441, 13.169], [7.33, 9.422, 15.993], [0.937, 2.554, 17.224], [4.876, 8.712, 17.698], [3.612, 0.411, 15.839], [0.143, 8.159, 16.184], [2.673, 8.423, 15.853], [1.809, 1.558, 20.937], [10.033, 1.952, 14.631], [5.23, 0.233, 13.501], [4.852, 3.628, 17.624], [6.659, 7.108, 16.69]]}, "structure_after_r2SCAN": {"cell_angstrom": [10.5, 10.5, 30.0], "elements": "O O Si O Si Si Si O O O O Si O O O O O O O Si O Si O Si O Si Si O O Si O Si O O O O O Si O O Si O Si Si O O Si O O O O Si Si O O O Si O Si O O O O O O O O Si O Si Si O Hf O O Hf O Hf O O Hf O Hf O O O O O Hf Hf O O Hf O O O O Hf O O Hf O O O O O O O Hf Hf O O O O Hf O Hf O Hf Hf O O Hf Hf Hf O O Hf O O Hf O Hf O O O O Hf O Hf O O O O O O Ba O La Ba O Ba O La Ba O O O O Ba Ba", "tags": "01110001101101101001010101101101101111000100010111111011000110001001110122111111122221211221121121211211112212212122222112221121222221112211212111111111111111111", "positions_angstrom": [[1.367, 3.552, 9.054], [0.832, 5.44, 11.055], [6.778, 5.01, 9.616], [2.091, 1.076, 13.443], [2.68, 0.043, 7.259], [1.785, 3.06, 7.558], [7.221, 2.867, 5.943], [1.499, 0.294, 15.806], [7.115, 8.762, 11.516], [1.906, 1.447, 7.491], [6.619, 0.759, 11.125], [4.304, 6.22, 11.017], [5.672, 4.278, 8.646], [10.393, 9.903, 13.852], [4.16, 6.21, 12.586], [3.459, 10.0, 8.605], [9.118, 6.072, 14.832], [0.466, 3.497, 6.633], [2.461, 7.602, 8.585], [9.699, 4.911, 15.826], [6.526, 1.433, 5.542], [0.788, 0.609, 14.403], [8.234, 2.994, 7.295], [7.521, 9.964, 10.588], [9.153, 5.465, 6.565], [8.171, 6.254, 13.492], [7.742, 0.431, 16.558], [6.089, 9.77, 6.776], [9.155, 10.233, 10.979], [5.424, 1.186, 12.187], [8.081, 5.749, 8.884], [0.192, 9.657, 10.86], [8.674, 3.656, 15.517], [5.876, 3.805, 6.156], [0.721, 4.582, 15.626], [1.297, 0.34, 11.173], [5.814, 6.021, 10.446], [1.863, 4.306, 10.46], [10.291, 7.312, 7.878], [7.688, 7.738, 7.354], [4.943, 3.433, 7.467], [6.274, 0.833, 17.153], [8.811, 6.591, 7.686], [9.366, 3.856, 6.413], [3.839, 0.305, 6.112], [3.85, 7.839, 10.639], [5.399, 0.698, 6.508], [3.297, 5.088, 10.317], [7.399, 3.953, 10.709], [7.268, 7.475, 13.968], [1.294, 6.644, 13.439], [0.387, 6.654, 12.133], [7.187, 3.601, 12.28], [5.242, 8.067, 8.566], [8.38, 2.681, 12.952], [9.266, 6.474, 12.309], [3.756, 8.474, 9.137], [8.5, 3.417, 5.024], [6.584, 8.789, 7.943], [3.886, 1.125, 11.55], [0.538, 8.236, 11.599], [1.533, 9.385, 6.963], [3.312, 3.668, 7.256], [7.314, 9.8, 8.992], [8.945, 0.836, 17.554], [0.505, 9.265, 9.356], [5.182, 1.82, 7.698], [8.836, 2.426, 14.495], [5.785, 2.776, 12.494], [2.303, 1.433, 11.856], [1.046, 8.33, 8.142], [7.229, 4.965, 13.159], [9.165, 9.635, 23.332], [5.667, 0.57, 24.859], [8.046, 6.858, 19.44], [2.203, 0.05, 19.542], [2.074, 9.448, 21.246], [3.83, 7.406, 17.359], [9.237, 9.153, 21.124], [5.559, 9.454, 20.966], [10.964, 2.775, 20.71], [10.912, 5.503, 23.05], [2.16, 4.384, 23.336], [3.915, 0.247, 23.047], [3.913, 5.494, 23.041], [10.958, 3.999, 19.137], [10.915, 0.252, 23.039], [7.604, 3.837, 19.035], [2.136, 5.52, 19.43], [7.414, 6.97, 24.432], [2.162, 0.569, 24.86], [1.971, 6.541, 17.671], [5.403, 10.27, 18.918], [2.16, 3.011, 24.81], [3.344, 3.785, 18.975], [3.771, 2.568, 15.778], [5.659, 3.012, 24.814], [9.137, 5.193, 19.292], [3.912, 2.968, 22.854], [7.442, 9.692, 19.212], [7.273, 2.861, 20.693], [9.162, 5.822, 24.866], [3.63, 9.013, 19.247], [2.118, 4.122, 21.214], [2.263, 6.87, 21.002], [9.296, 5.492, 17.28], [10.913, 8.226, 22.853], [7.413, 8.224, 22.849], [7.29, 8.181, 20.714], [10.914, 6.973, 24.438], [5.664, 5.821, 24.855], [4.027, 6.387, 19.223], [10.915, 2.976, 22.852], [9.185, 4.136, 21.162], [3.915, 6.967, 24.429], [3.914, 8.22, 22.845], [10.915, 1.719, 24.434], [7.415, 0.251, 23.042], [7.415, 1.717, 24.437], [3.935, 2.94, 20.672], [11.05, 1.288, 19.267], [9.165, 0.569, 24.86], [2.164, 9.634, 23.331], [3.914, 1.717, 24.438], [11.082, 8.069, 20.788], [5.634, 3.989, 21.245], [9.163, 8.264, 24.805], [4.109, 7.728, 20.786], [5.663, 8.262, 24.803], [9.166, 3.011, 24.807], [5.663, 4.379, 23.335], [7.415, 5.499, 23.044], [9.164, 4.386, 23.337], [3.613, 0.784, 18.237], [5.854, 6.915, 21.095], [10.674, 6.422, 19.818], [2.166, 8.263, 24.804], [5.665, 9.633, 23.331], [8.938, 1.57, 20.651], [9.318, 0.071, 19.392], [2.166, 5.822, 24.861], [5.634, 1.743, 19.969], [7.409, 2.972, 22.856], [11.007, 9.274, 19.087], [1.999, 3.005, 11.506], [7.869, 1.27, 15.094], [3.111, 4.859, 14.498], [4.812, 6.009, 16.415], [7.886, 9.601, 13.547], [3.151, 8.505, 13.138], [7.96, 9.439, 15.984], [1.454, 2.619, 17.112], [5.359, 8.832, 17.468], [4.071, 0.417, 15.774], [0.564, 8.126, 16.152], [3.086, 8.446, 15.764], [2.435, 1.581, 20.833], [10.384, 1.976, 14.503], [5.445, 0.235, 13.494], [5.468, 3.631, 17.453], [7.185, 7.17, 16.745]]}, "run_times": ["melt and quench of 2 cells with the learned potential PET-MAD, 64 runs (161 atoms): 2,527 to 5,559 s each on 4 vCPUs (AMD EPYC, Intel Xeon).", "r²SCAN relaxation, 128 runs (161 atoms): 138 to 1,475 s each on 16 vCPUs (AMD EPYC, Intel Xeon).", "HSE06 single point, 4 runs (161 atoms): 414 to 770 s each on 16 vCPUs (AMD EPYC, Intel Xeon)."]}